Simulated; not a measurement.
{"formula": "Ce4Ge5Si2", "space_group": "P2/m", "property": "band gap", "method": {"name": "HSE06, without phonons or spin–orbit coupling", "program": "dft", "known_error": "In our tests HSE06 closed several narrow gaps, of up to 0.3 eV, and an optical one of 0.75 eV. A zero can also be false where the real crystal has a lower symmetry."}, "notes": ["The remaining notes are on the crystal's structure and ground state.", "r²SCAN leaves the 4f electron of trivalent Ce at the Fermi level, which can make an insulator a metal. A partly filled 4f shell has several states in r²SCAN, and a calculation can end in one that is up to 0.1 eV per atom above the lowest.", "r²SCAN can give a metal moments that are too large, or that the real one lacks, and can choose the wrong order."], "caution": "The crystal's structure or ground state is in some doubt; see the notes after the results.", "structure": {"cell": {"a": 7.031, "b": 4.345, "c": 8.116, "beta": 90.31}, "sites": [["Ce", "2m", 0.2533, 0, 0.6201], ["Ce", "2m", 0.2661, 0, 0.1319], ["Ge", "1b", 0, 0.5, 0], ["Ge", "2n", 0.0633, 0.5, 0.3461], ["Ge", "2n", 0.3813, 0.5, 0.8766], ["Si", "2n", 0.4131, 0.5, 0.3752]], "relaxed_in": "r²SCAN", "starting_structure": "a calculated one from the Open Quantum Materials Database"}, "values": {"band_gap_eV": 0.0}, "ground_state": {"method": "r²SCAN", "program": "dft", "energy_above_hull_meV_per_atom": 5, "band_gap_eV": 0.0, "magnetic_order": "antiferromagnetic", "kind_of_order_is_decided_in_this_method": false}, "notes_on_the_results": {"notes": ["The remaining notes are on the crystal's structure and ground state.", "The magnetic order is undecided, since the lowest states are too close to rank with confidence."]}, "run_times": {"this_property": ["HSE06 single point with band energies, 2 runs (22 atoms, 36 k-points, bands at 12 k-points, spin-polarised): 23 to 82 min each on 32 vCPUs (Intel Xeon).", "PBEsol+U single point, 2 runs (22 atoms, 6 k-points, spin-polarised): 14 s to 3.4 min each on 4 vCPUs.", "PBEsol+U search for the lowest filling of the orbitals (22 atoms, 6 k-points, spin-polarised, light settings): 90 s on 4 vCPUs (AMD EPYC 9R45).", "Together these used 57 vCPU-hours."]}}